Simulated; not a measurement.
{"material": "amorphous La₀.₈Zr₀.₂O₁.₆ on monolayer MoTe₂", "family": "amorphous insulators on monolayer channels", "design": {"channel": "MoTe2", "host": "La", "guest": "Zr", "share": 0.2, "nitrogen": 0}, "what": "one periodic stack of amorphous La₀.₈Zr₀.₂O₁.₆ and monolayer MoTe₂, with two interfaces", "formula": "La40Mo12Zr10H8O84Te24", "method": "A stack is periodic, with one perfect trigonal prismatic sheet of 12 formula units between the two faces of a film of the insulator. The film was melted and quenched alone by the learned potential PET-MAD, with every mass set to 25 u, and four hydrogens on each face, which extra anions balance (two H₂O in an oxide). Restraints kept it within 21 Å, the anions apart, and each hydrogen on an anion near its face. That potential, with D3's dispersion, laid the sheet on the film and set the stack's height. Then r²SCAN+rVV10 relaxed its atoms for up to about eight steps at Γ, and r²SCAN at one other k-point lined up the sheet and the film's middle by the potentials at their atoms. The insulator's edges are medians over 6 cells of the glass alone, which PET-MAD quenched and r²SCAN relaxed. They are from PBE0 with 1/ε∞ of exact exchange, in one snapshot of PET-MAD's zero-point and 300 K vibrations. The sheet is cut from the 2H crystal, as r²SCAN+rVV10 relaxes that. Its edges are the free sheet's in HSE06, each moved as spin–orbit coupling moves r²SCAN's. The code is our DFT code, but for the crystal, the spin–orbit shifts and the glass's ε∞, which are VASP's.", "check_against_measurements": {"summary": "This method failed its check, against 20 barriers for holes by photoemission on MoS₂ and WS₂ of one or more layers. A change of insulator was 1.31 eV off (root mean square), where 0.5 was allowed and predicting no change gives 1.28. The values were 1.0 eV off, and the worst, one each of TiO₂ and ZnO, 2.5 eV. Three changes of channel on silica were 0.95 eV off, against 0.57. Six conduction edges by internal photoemission were from 0.4 eV too low to 1.4 eV too high. These figures are from before hydrogen was tethered to the anions in the melt. The channel's gap, which the barrier for electrons subtracts, is unchecked, as are the density, the permittivity and the bonds.", "properties": {}}, "caveats": ["The barriers rest on the dipoles of the film's faces, which the potential and the assumed amount of hydrogen set, and the standard errors leave that out. The potential feels no long-range field, and nothing keeps a film unpolarised. So a stack's barriers are for the film's middle, between faces whose own can differ by 2 eV. An insulator that is grown on a sheet may meet it quite differently, and its screening of the sheet's gap isn't included.", "A stack has a gap if r²SCAN gives it over 0.3 eV at its one k-point. The others are averaged in, and the mean is unsound if they are the majority.", "By our own rule, a cell is partly crystallised if its cations' strongest Bragg peak is over half a perfect crystal's. Glassy ones have 0.15 to 0.4 of it, and some lie between.", "The hybrid's gaps of these glasses can miss those of real films by about 2 eV either way. Silica's is 9.9 eV against a measured 8.9 (Afanas'ev and Stesmans, 2000).", "The quick quench leaves defects in some films, such as molecules of water, or silicon with under four anions."], "this_stack": {"electron_barrier_ev": 3.16, "hole_barrier_ev": 0.942, "r2scan_gap_at_one_k_point_ev": 1.216}, "mean_of_all_stacks": {"electron_barrier_ev": 3.114, "hole_barrier_ev": 0.988, "percent_with_a_gap": 100.0}, "partly_crystallised": false, "strongest_bragg_peak_of_the_cations": 0.264, "closest_pair_across_without_hydrogen": {"atoms": "Te–O", "angstrom": 3.01}, "hydrogens_on_no_anion": 0, "oxygens_with_two_or_more_hydrogens": 1, "quench_ps": 15.0, "structure_from_learned_potential": {"lattice_angstrom": [[12.271, 0.0, 0.0], [-6.135, 10.627, 0.0], [0.0, 0.0, 25.31]], "sites_fractional": [["Mo", 0.1566, 0.6744, 0.0696], ["Te", 0.8234, 0.34, 0.9973], ["Te", 0.8262, 0.3431, 0.1402], ["Mo", 0.3215, 0.0047, 0.0702], ["Te", 0.9894, 0.6734, 0.998], ["Te", 0.9886, 0.6738, 0.1394], ["Mo", 0.1507, 0.1681, 0.0691], ["Te", 0.8232, 0.8395, 0.9984], ["Te", 0.822, 0.8403, 0.1398], ["Mo", 0.3231, 0.5158, 0.0696], ["Te", 0.9876, 0.1743, 0.9986], ["Te", 0.9858, 0.1718, 0.1395], ["Mo", 0.4897, 0.8413, 0.07], ["Te", 0.1565, 0.5102, 0.9976], ["Te", 0.1562, 0.509, 0.1413], ["Mo", 0.492, 0.3417, 0.0685], ["Te", 0.1572, 0.0051, 0.998], ["Te", 0.1551, 0.0059, 0.1411], ["Mo", 0.6555, 0.6735, 0.0686], ["Te", 0.3193, 0.3441, 0.0011], ["Te", 0.3207, 0.3418, 0.136], ["Mo", 0.8218, 0.0063, 0.0689], ["Te", 0.4902, 0.6769, 0.9972], ["Te", 0.492, 0.676, 0.1409], ["Mo", 0.6596, 0.176, 0.0702], ["Te", 0.3235, 0.8398, 0.9984], ["Te", 0.323, 0.8401, 0.1414], ["Mo", 0.822, 0.5061, 0.0684], ["Te", 0.4909, 0.1708, 0.0003], ["Te", 0.4889, 0.1741, 0.1398], ["Mo", 0.99, 0.8411, 0.0693], ["Te", 0.6555, 0.506, 0.9971], ["Te", 0.6574, 0.5081, 0.1394], ["Mo", 0.9916, 0.3431, 0.0692], ["Te", 0.6555, 0.0076, 0.9993], ["Te", 0.658, 0.0084, 0.1405], ["O", 0.3848, 0.3754, 0.5872], ["Zr", 0.455, 0.2, 0.7868], ["La", 0.5913, 0.7646, 0.281], ["La", 0.6108, 0.0337, 0.859], ["O", 0.4146, 0.484, 0.4833], ["O", 0.7903, 0.4916, 0.6974], ["O", 0.1174, 0.7369, 0.6306], ["La", 0.8352, 0.7501, 0.358], ["O", 0.3637, 0.9596, 0.6397], ["O", 0.1803, 0.3408, 0.3477], ["La", 0.4692, 0.9046, 0.7288], ["O", 0.9515, 0.5612, 0.5323], ["O", 0.1132, 0.0846, 0.5213], ["La", 0.1735, 0.9744, 0.8459], ["O", 0.85, 0.9842, 0.5141], ["La", 0.1879, 0.8866, 0.7036], ["La", 0.3116, 0.7354, 0.6051], ["La", 0.889, 0.0028, 0.8721], ["O", 0.6793, 0.876, 0.8716], ["O", 0.4331, 0.2966, 0.9002], ["Zr", 0.3178, 0.4046, 0.2904], ["O", 0.5565, 0.556, 0.702], ["La", 0.1888, 0.91, 0.2886], ["La", 0.1287, 0.9763, 0.435], ["Zr", 0.4698, 0.9248, 0.33], ["O", 0.5664, 0.2884, 0.7196], ["O", 0.1702, 0.4529, 0.8725], ["O", 0.9135, 0.0376, 0.7782], ["La", 0.9824, 0.3363, 0.8306], ["O", 0.151, 0.3378, 0.7744], ["O", 0.9856, 0.1567, 0.6663], ["O", 0.2526, 0.7203, 0.7306], ["O", 0.7874, 0.8997, 0.3178], ["O", 0.9953, 0.7108, 0.7454], ["O", 0.1524, 0.7771, 0.8557], ["Zr", 0.7234, 0.4319, 0.4183], ["O", 0.1455, 0.5802, 0.3878], ["La", 0.4828, 0.7082, 0.4604], ["O", 0.6815, 0.5424, 0.4601], ["O", 0.9565, 0.7598, 0.4361], ["O", 0.2862, 0.1795, 0.8026], ["O", 0.3066, 0.8077, 0.2899], ["O", 0.8726, 0.1939, 0.4555], ["O", 0.218, 0.8736, 0.4831], ["O", 0.5806, 0.2765, 0.3892], ["La", 0.7499, 0.9935, 0.4012], ["La", 0.7565, 0.1632, 0.282], ["O", 0.6451, 0.0656, 0.7737], ["O", 0.9775, 0.8266, 0.5587], ["O", 0.9579, 0.8526, 0.8497], ["La", 0.2996, 0.3693, 0.8436], ["O", 0.0996, 0.9647, 0.7601], ["O", 0.2447, 0.133, 0.2931], ["La", 0.3306, 0.5047, 0.7105], ["La", 0.8834, 0.8287, 0.7501], ["O", 0.1534, 0.4696, 0.6459], ["La", 0.7821, 0.0571, 0.7138], ["O", 0.3319, 0.1577, 0.4353], ["O", 0.8701, 0.3791, 0.6156], ["Zr", 0.6741, 0.9521, 0.5419], ["O", 0.6537, 0.2875, 0.262], ["O", 0.3652, 0.5794, 0.2809], ["La", 0.3872, 0.2348, 0.6428], ["O", 0.3667, 0.017, 0.7577], ["O", 0.4995, 0.903, 0.5757], ["O", 0.1398, 0.3416, 0.4685], ["O", 0.611, 0.759, 0.5361], ["O", 0.6498, 0.311, 0.4886], ["La", 0.4571, 0.2307, 0.3168], ["O", 0.6628, 0.8352, 0.7304], ["O", 0.4316, 0.6879, 0.656], ["O", 0.4665, 0.3912, 0.2501], ["O", 0.4246, 0.3957, 0.3483], ["O", 0.0463, 0.9197, 0.3445], ["O", 0.5785, 0.9513, 0.2663], ["O", 0.0056, 0.263, 0.5623], ["O", 0.6336, 0.1097, 0.667], ["O", 0.8282, 0.1525, 0.8728], ["O", 0.6031, 0.2847, 0.6116], ["La", 0.0454, 0.1081, 0.3173], ["O", 0.6951, 0.6423, 0.2762], ["Zr", 0.6391, 0.4862, 0.744], ["O", 0.7155, 0.7882, 0.4226], ["O", 0.8299, 0.418, 0.8503], ["O", 0.7045, 0.6005, 0.5762], ["O", 0.7492, 0.9485, 0.6178], ["O", 0.894, 0.1646, 0.3383], ["Zr", 0.7215, 0.3063, 0.6731], ["Zr", 0.5307, 0.0781, 0.5968], ["O", 0.5912, 0.9307, 0.4675], ["O", 0.038, 0.6902, 0.2836], ["La", 0.2526, 0.6623, 0.8311], ["O", 0.4608, 0.8309, 0.8138], ["O", 0.3146, 0.3148, 0.7], ["La", 0.2039, 0.9467, 0.5652], ["La", 0.4869, 0.1146, 0.4532], ["La", 0.8388, 0.3299, 0.5208], ["O", 0.5122, 0.1636, 0.8533], ["La", 0.8472, 0.5168, 0.2705], ["La", 0.0018, 0.353, 0.3887], ["O", 0.7818, 0.5339, 0.3508], ["La", 0.9005, 0.6358, 0.6073], ["O", 0.9355, 0.4057, 0.3], ["O", 0.8836, 0.3021, 0.708], ["La", 0.1255, 0.1584, 0.7349], ["O", 0.6343, 0.0825, 0.3569], ["La", 0.1702, 0.5981, 0.3006], ["O", 0.1484, 0.2851, 0.2474], ["La", 0.6381, 0.7261, 0.6373], ["O", 0.7428, 0.6355, 0.792], ["O", 0.0375, 0.1051, 0.4155], ["O", 0.4157, 0.1093, 0.5472], ["Zr", 0.0059, 0.158, 0.4893], ["Zr", 0.9896, 0.3132, 0.6377], ["La", 0.2529, 0.4376, 0.5466], ["La", 0.0351, 0.5637, 0.7116], ["O", 0.1733, 0.0491, 0.6452], ["La", 0.7967, 0.7471, 0.4987], ["La", 0.56, 0.4223, 0.5331], ["La", 0.9613, 0.9917, 0.6033], ["La", 0.0711, 0.656, 0.4603], ["O", 0.6876, 0.1266, 0.5512], ["La", 0.9391, 0.6432, 0.8363], ["O", 0.3019, 0.637, 0.5242], ["O", 0.8646, 0.8075, 0.6592], ["La", 0.3015, 0.3263, 0.4218], ["O", 0.1254, 0.1521, 0.8813], ["O", 0.5132, 0.3933, 0.8001], ["O", 0.5103, 0.802, 0.3635], ["La", 0.5891, 0.7276, 0.8097], ["O", 0.047, 0.5378, 0.7976], ["O", 0.3694, 0.0118, 0.3513], ["O", 0.3857, 0.5678, 0.7997], ["O", 0.8882, 0.4384, 0.4345], ["H", 0.4679, 0.3803, 0.2125], ["H", 0.1607, 0.2533, 0.2145], ["H", 0.627, 0.5555, 0.2736], ["H", 0.6233, 0.2749, 0.226], ["H", 0.4757, 0.2521, 0.8832], ["H", 0.7489, 0.3642, 0.8659], ["H", 0.389, 0.2421, 0.9294], ["H", 0.1284, 0.1697, 0.9186]]}, "structure_after_r2scan": {"lattice_angstrom": [[12.271, 0.0, 0.0], [-6.135, 10.627, 0.0], [0.0, 0.0, 25.31]], "sites_fractional": [["Mo", 0.133, 0.6563, 0.0701], ["Te", 0.8008, 0.3214, 0.9985], ["Te", 0.8036, 0.3276, 0.1398], ["Mo", 0.3002, 0.9896, 0.0712], ["Te", 0.9684, 0.6584, 0.9973], ["Te", 0.9639, 0.6561, 0.139], ["Mo", 0.1325, 0.156, 0.0704], ["Te", 0.8011, 0.8234, 0.9973], ["Te", 0.799, 0.823, 0.1399], ["Mo", 0.2985, 0.4977, 0.0705], ["Te", 0.9682, 0.1592, 0.9994], ["Te", 0.9635, 0.1555, 0.1402], ["Mo", 0.4695, 0.8264, 0.0709], ["Te", 0.1336, 0.4936, 0.9971], ["Te", 0.1334, 0.4928, 0.1431], ["Mo", 0.4718, 0.3266, 0.0688], ["Te", 0.1363, 0.9905, 0.9993], ["Te", 0.1318, 0.9894, 0.1414], ["Mo", 0.634, 0.6562, 0.068], ["Te", 0.3004, 0.3299, 0.0014], ["Te", 0.3033, 0.3285, 0.1376], ["Mo", 0.7991, 0.9895, 0.0685], ["Te", 0.4662, 0.6599, 0.9981], ["Te", 0.4708, 0.6597, 0.1411], ["Mo", 0.6356, 0.156, 0.0711], ["Te", 0.3017, 0.8246, 0.9995], ["Te", 0.3001, 0.8226, 0.1419], ["Mo", 0.7993, 0.4911, 0.0671], ["Te", 0.4688, 0.1547, 0.0005], ["Te", 0.468, 0.1586, 0.1409], ["Mo", 0.967, 0.8244, 0.0691], ["Te", 0.633, 0.4896, 0.9954], ["Te", 0.6377, 0.4933, 0.1395], ["Mo", 0.9713, 0.3279, 0.0701], ["Te", 0.633, 0.9908, 0.999], ["Te", 0.6375, 0.9914, 0.1419], ["O", 0.3943, 0.3768, 0.5864], ["Zr", 0.4636, 0.2092, 0.7897], ["La", 0.5775, 0.7503, 0.2847], ["La", 0.6227, 0.0403, 0.8592], ["O", 0.4183, 0.4877, 0.4844], ["O", 0.7983, 0.503, 0.6999], ["O", 0.1224, 0.7223, 0.6409], ["La", 0.8378, 0.7563, 0.3572], ["O", 0.3612, 0.9791, 0.6311], ["O", 0.178, 0.3474, 0.3457], ["La", 0.4698, 0.9177, 0.7311], ["O", 0.971, 0.5773, 0.5323], ["O", 0.1338, 0.1154, 0.5248], ["La", 0.1905, 0.976, 0.8405], ["O", 0.8579, 0.9918, 0.5124], ["La", 0.1905, 0.9062, 0.6945], ["La", 0.3159, 0.7432, 0.6], ["La", 0.9015, 0.0034, 0.8684], ["O", 0.692, 0.8803, 0.8704], ["O", 0.422, 0.2801, 0.9081], ["Zr", 0.313, 0.3803, 0.2902], ["O", 0.5773, 0.585, 0.7087], ["La", 0.1787, 0.8832, 0.273], ["La", 0.1689, 0.982, 0.4104], ["Zr", 0.4496, 0.908, 0.3314], ["O", 0.574, 0.2987, 0.7219], ["O", 0.1953, 0.4693, 0.8827], ["O", 0.895, 0.014, 0.7762], ["La", 0.9985, 0.3516, 0.8437], ["O", 0.1435, 0.3304, 0.7884], ["O", 0.9878, 0.1618, 0.6687], ["O", 0.2788, 0.7005, 0.7316], ["O", 0.7768, 0.8984, 0.3173], ["O", 0.0236, 0.7288, 0.7503], ["O", 0.1689, 0.7817, 0.8623], ["Zr", 0.7463, 0.449, 0.4198], ["O", 0.1486, 0.5885, 0.3834], ["La", 0.4868, 0.708, 0.4609], ["O", 0.6972, 0.5591, 0.4584], ["O", 0.9777, 0.7829, 0.4314], ["O", 0.2961, 0.1909, 0.8044], ["O", 0.3025, 0.7917, 0.2833], ["O", 0.8776, 0.1961, 0.4542], ["O", 0.2385, 0.893, 0.4748], ["O", 0.6254, 0.2899, 0.3853], ["La", 0.7461, 0.9925, 0.403], ["La", 0.7373, 0.1515, 0.2877], ["O", 0.6483, 0.0804, 0.7746], ["O", 0.9987, 0.843, 0.5595], ["O", 0.9749, 0.8586, 0.8509], ["La", 0.3168, 0.3803, 0.8441], ["O", 0.1064, 0.9788, 0.7577], ["O", 0.2514, 0.1736, 0.3026], ["La", 0.3445, 0.5296, 0.7084], ["La", 0.8965, 0.8243, 0.749], ["O", 0.1524, 0.4657, 0.6506], ["La", 0.7817, 0.0622, 0.7119], ["O", 0.3659, 0.1747, 0.423], ["O", 0.8741, 0.3869, 0.6148], ["Zr", 0.6812, 0.9612, 0.5421], ["O", 0.6446, 0.2779, 0.263], ["O", 0.3594, 0.558, 0.2731], ["La", 0.3938, 0.2469, 0.6476], ["O", 0.3619, 0.0265, 0.7571], ["O", 0.5163, 0.9126, 0.5847], ["O", 0.1416, 0.348, 0.4686], ["O", 0.6221, 0.7712, 0.5343], ["O", 0.6721, 0.3312, 0.4885], ["La", 0.4583, 0.2273, 0.329], ["O", 0.6196, 0.8419, 0.7202], ["O", 0.4171, 0.6429, 0.6306], ["O", 0.4714, 0.3782, 0.2506], ["O", 0.4309, 0.4047, 0.3502], ["O", 0.0451, 0.9136, 0.3268], ["O", 0.565, 0.9411, 0.2698], ["O", 0.0069, 0.2638, 0.5627], ["O", 0.6369, 0.1203, 0.6665], ["O", 0.8423, 0.1569, 0.8772], ["O", 0.6054, 0.2932, 0.613], ["La", 0.0375, 0.1083, 0.3166], ["O", 0.691, 0.6364, 0.2753], ["Zr", 0.6483, 0.4959, 0.7465], ["O", 0.7193, 0.7946, 0.4223], ["O", 0.8552, 0.4374, 0.8747], ["O", 0.7174, 0.6146, 0.5748], ["O", 0.7592, 0.9605, 0.616], ["O", 0.8846, 0.1613, 0.341], ["Zr", 0.7286, 0.3184, 0.6737], ["Zr", 0.5386, 0.0911, 0.5963], ["O", 0.5872, 0.9376, 0.4684], ["O", 0.0435, 0.6764, 0.2678], ["La", 0.2685, 0.6696, 0.8324], ["O", 0.4715, 0.8453, 0.8168], ["O", 0.3227, 0.3324, 0.7054], ["La", 0.2217, 0.9899, 0.5508], ["La", 0.5309, 0.1271, 0.4564], ["La", 0.8584, 0.3426, 0.5213], ["O", 0.5026, 0.1556, 0.8574], ["La", 0.8426, 0.5069, 0.2718], ["La", 0.0045, 0.3572, 0.3889], ["O", 0.8094, 0.5531, 0.3523], ["La", 0.9144, 0.6491, 0.6065], ["O", 0.9335, 0.3994, 0.2987], ["O", 0.882, 0.3042, 0.7064], ["La", 0.1294, 0.1715, 0.7368], ["O", 0.6067, 0.066, 0.3618], ["La", 0.1724, 0.5796, 0.2966], ["O", 0.1349, 0.2736, 0.2425], ["La", 0.641, 0.7333, 0.6322], ["O", 0.7588, 0.6372, 0.7957], ["O", 0.0595, 0.1084, 0.414], ["O", 0.439, 0.1273, 0.5392], ["Zr", 0.0152, 0.1625, 0.4868], ["Zr", 0.9901, 0.3162, 0.638], ["La", 0.2647, 0.4457, 0.5498], ["La", 0.0509, 0.5709, 0.7145], ["O", 0.18, 0.068, 0.6453], ["La", 0.8173, 0.764, 0.4972], ["La", 0.5716, 0.4329, 0.5324], ["La", 0.9721, 0.0064, 0.6039], ["La", 0.0913, 0.669, 0.4598], ["O", 0.6823, 0.1331, 0.543], ["La", 0.9538, 0.651, 0.8415], ["O", 0.298, 0.6439, 0.5195], ["O", 0.8758, 0.8189, 0.659], ["La", 0.301, 0.3279, 0.4221], ["O", 0.1492, 0.1511, 0.8879], ["O", 0.5264, 0.3996, 0.8048], ["O", 0.4905, 0.7847, 0.3644], ["La", 0.6004, 0.7446, 0.8018], ["O", 0.0552, 0.5428, 0.8034], ["O", 0.3332, 0.9876, 0.3428], ["O", 0.4019, 0.5787, 0.802], ["O", 0.9085, 0.4534, 0.4371], ["H", 0.4591, 0.346, 0.2153], ["H", 0.1509, 0.2252, 0.2169], ["H", 0.6224, 0.5494, 0.2721], ["H", 0.6007, 0.274, 0.2308], ["H", 0.464, 0.2352, 0.8898], ["H", 0.7698, 0.3817, 0.8858], ["H", 0.3342, 0.2146, 0.9094], ["H", 0.1241, 0.1654, 0.9221]]}, "definitions": "The barrier for holes is the channel's valence edge less the insulator's, and that for electrons is the insulator's conduction edge less the channel's. By our own rule, the glass's valence edge passes over one filled level for every 20 anions, which in oxides usually puts it 0.2 to 0.7 eV under the highest, and with nitrogen can put it further. Its conduction edge passes over up to as many empty levels that are spread over fewer than ten atoms.", "run_times": ["r²SCAN and HSE06 on the channel in our DFT code, 2 runs (3 to 12 atoms): 17 to 235 s each on 16 vCPUs (AMD EPYC, Intel Xeon).", "melt, quench and vibrations of the glass with PET-MAD, 6 runs (91 atoms): 1,679 to 1,784 s each on 4 vCPUs (AMD EPYC).", "r²SCAN relaxation of the glass in our DFT code, 6 runs (91 atoms): 136 to 759 s each on 16 vCPUs (AMD EPYC, Intel Xeon).", "levels of the glass in our DFT code, once with HSE06 and twice with dielectric-dependent PBE0, 6 runs (91 atoms): 269 to 463 s each on 16 vCPUs (AMD EPYC, Intel Xeon).", "melt and quench of the film with PET-MAD, 16 runs (142 atoms): 1,518 to 3,290 s each on 4 vCPUs (AMD EPYC).", "relaxation of the sheet on the film with PET-MAD and D3, 16 runs (178 atoms): 499 to 739 s each on 4 vCPUs (AMD EPYC).", "r²SCAN+rVV10 relaxation of the stack in our DFT code, 16 runs (178 atoms): 115 to 653 s each on 16 vCPUs (AMD EPYC, Intel Xeon)."]}